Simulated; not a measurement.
{"series": "Guests making the same hops into vacancies of amorphous W₅₀Si₂₀N₃₀, in which only the guest changes", "guest": "Li", "host": "amorphous W₅₀Si₂₀N₃₀", "what": "One Li atom on a site of W, hopping into a vacancy of that site's element beside it. A real glass needn't diffuse by vacancies, which can close up, above all when it's warm.", "method": "Plane-wave PAW DFT in our DFT code, in neutral cells at the host's own lattice, with a Gaussian smearing of 0.1 eV and no vibrational terms. r²SCAN relaxed the atoms to about 0.025 eV/Å, and ran climbing-image elastic bands to 0.06, at the one k-point (¼, ¼, ¼) and without the program's default test that a top has only one unstable direction. Its energies are single points with a search for lower electronic states, on a shifted 2×2×2 mesh, with a smooth cutoff centred on 510 eV, and are extrapolated to no smearing. PBEsol and RPBE have the same structures, scaled to the host's volume in that functional, with no relaxation or search of their own, so a very low barrier can come out negative. They start from r²SCAN's state, or for a foreign guest from V to Ni afresh, with a moment on it.", "search": "The learned potential PET-MAD-S 1.6 tried 24 random vacancies, each with up to three of its nearest like atoms. 24 stayed open at both ends of a hop with a barrier, and each took its easiest such hop. r²SCAN ran 12 of them for the host's own atom, and these are among those that it confirmed. So they aren't a fair sample of all its sites, and probably favour that atom over a guest. A guest starts from that atom's band. The potential also relaxed three bowed paths for it, and r²SCAN ran the lowest that went another way, if that was about as low. Other neighbours' hops, and the vacancy's way back round the guest, weren't tried.", "definitions": "The substitution energy is that of exchanging a host atom for the guest, with both elements as reservoirs. It and the binding count from any lower state to which the host relaxed once its atom was put back (host_settled_by_eV). A vacancy's formation energy is against its own element too. The binding is positive where the guest makes the vacancy cheaper to form. The barrier is the path's top over its start. The activation over the host's own atom is the guest's barrier, less that atom's on the same hop and less the binding. An element's reference is its crystal, relaxed in each functional: body-centred cubic Li; body-centred cubic W. A rate is (kT/h) exp(−barrier/kT), with that prefactor assumed, for a guest that is already at the start. It ignores the hop back, and so is no rate of diffusion. Neighbours lie within 0.45 Å of the sum of the two covalent radii. Charges and volumes are Bader's, and are null where the program warned of unstable basins at or beside the guest, and for Be, whose charges proved erratic. Moments are Hirshfeld's, and in a host that is otherwise no magnet a small one on the cell alone may be an artefact. atoms_near lists those within 3.6 Å of the guest, by their x, y and z from it in Å. band is at the one k-point, and gives each image's distance of the guest from its start in Å, and its energy in eV. Of the other bands, an unfinished one was usually stopped as too high, so its top is no saddle, and one to no well ends under 0.05 eV below its top. band's_warnings are the program's own codes. estimated_change_at_a_relaxed_volume_eV comes from the pressures and the bulk modulus, and isn't included in any value.", "lab_check": "This sort of host hasn't been checked. In metallic glasses, changes between guests in the main method's mean activation over the host's own atom missed those in measured activation energies of diffusion by 105% of their size.", "known_errors": "Sites differ, and one guest's barriers in one host scatter by a median 60% of their mean. A missed path leaves a barrier too high. Twice as many bowed paths from another seed moved 48 barriers by a mean of 0.000 eV (0.0% of their mean size). Going from the one k-point to the mesh moved 1309 barriers of voids and vacancies by a mean of 0.05 eV (5% of their mean size), and a 3×3×3 mesh then moved 16 voids' barriers by a mean of 0.02 eV (1% of their mean size). VASP's r²SCAN, on the same structures, differed from 23 barriers by a mean of 0.005 eV (0.5% of their mean size). The test of a top's order left 13 voids' barriers unchanged, 12 of them in metallic glasses. Three more, in trial cells of nitrides, gave no comparison, as the repeat found a lower start. No larger cell was tried.", "note": "These cells have only 0.4 to 0.9 N beside each Si, against 2.2 to 3.2 in our W–Si–N glasses with more N. So fast a quench may leave too few Si–N bonds, and the effect on these values is untested.", "the_host": {"cells": "3 periodic cells with no surface, chosen from four or five for a low energy and no strong Bragg peak, though so small a cell can be partly ordered or demixed. Learned potentials quenched them from the melt (NEP89, under 1 GPa, at about 8 and 30 K/ps; PET-MAD-S 1.6 at about 200 K/ps), with springs to keep hot anions from pairing. The learned PET-MAD-S 1.6 annealed each briefly and kept whichever of 340 or more local disturbances, swaps of unlike atoms among them, lowered it, and r²SCAN relaxed it to about zero stress. Such a glass can still settle further, and a deposited film can be more porous, less pure or crystalline.", "atoms_in_a_cell": {"N": 33, "Si": 22, "W": 55}, "in_r²SCAN_without_spin": {"density_g_cm3": 13.04, "one_cell's_rough_bulk_modulus_GPa": 250, "states_at_the_Fermi_level_per_eV_and_atom": 0.35, "mean_Bader_charges_e": {"N": -1.6, "Si": 0.22, "W": 0.87}}}, "over_the_hops": {"on_W_sites": {"substitution_energy_eV": {"count": 4, "mean": {"r²SCAN": -0.17, "PBEsol": 0.08, "RPBE": -0.19}, "r²SCAN's_range": [-0.7, 0.88], "r²SCAN's_standard_error": 0.36, "methods'_agreement_beyond_0.05_eV": {"on_each_member's_sign": {"agree": 4, "disagree": 0}, "on_each_pair's_order": {"agree": 6, "disagree": 0}}}, "binding_to_the_vacancy_eV": {"count": 2, "mean": {"r²SCAN": 0.15, "PBEsol": 0.19, "RPBE": 0.15}, "r²SCAN's_range": [-0.03, 0.34], "r²SCAN's_standard_error": 0.18, "methods'_agreement_beyond_0.05_eV": {"on_each_member's_sign": {"agree": 1, "disagree": 0, "too_close_to_tell": 1}, "on_each_pair's_order": {"agree": 1, "disagree": 0}}}, "barrier_eV": {"count": 2, "mean": {"r²SCAN": 0.56, "PBEsol": 0.54, "RPBE": 0.43}, "r²SCAN's_range": [0.56, 0.56], "r²SCAN's_standard_error": 0.0, "methods'_agreement_beyond_0.05_eV": {"on_each_member's_sign": {"agree": 2, "disagree": 0}, "on_each_pair's_order": {"agree": 0, "disagree": 0, "too_close_to_tell": 1}}}, "activation_over_the_host's_own_atom_eV": {"count": 1, "mean": {"r²SCAN": -0.99, "PBEsol": -1.17, "RPBE": -0.91}, "methods'_agreement_beyond_0.05_eV": {"on_each_member's_sign": {"agree": 1, "disagree": 0}}}}}, "hops": [{"hop": 1, "cell": 1, "between_sites_of": "W", "no_barrier": "From both sites the guest relaxed to within 1 Å of one place, so it makes no hop between them.", "no_binding": "The guest's places with and without the vacancy are 2.1 Å apart, so the difference between two sites would count as binding.", "doubts": ["At the start, the guest lies over 1 Å from its place in the hop of the host's own atom."], "substitution_energy_eV": {"r²SCAN": -0.51, "PBEsol": -0.21, "RPBE": -0.54}, "barrier_of_the_host's_own_atom_eV": {"r²SCAN": 0.62, "PBEsol": 0.72, "RPBE": 0.6}, "vacancy's_formation_energy_with_no_guest_eV": {"r²SCAN": 0.87, "PBEsol": 1.11, "RPBE": 0.58}, "in_r²SCAN": {"with_no_vacancy": {"distance_from_the_site_Å": 0.4, "neighbours": {"N": {"count": 4, "shortest_Å": 2.02, "mean_Å": 2.13}, "Si": {"count": 3, "shortest_Å": 2.58, "mean_Å": 2.67}, "W": {"count": 5, "shortest_Å": 2.66, "mean_Å": 2.93}}, "charge_e": 0.87, "volume_Å³": 2.9, "moment_μB": 0.0}, "at_the_start": {"neighbours": {"N": {"count": 2, "shortest_Å": 2.04, "mean_Å": 2.08}, "W": {"count": 4, "shortest_Å": 2.85, "mean_Å": 3.02}}, "charge_e": 0.89, "volume_Å³": 3.7, "moment_μB": 0.0}}}, {"hop": 2, "cell": 2, "between_sites_of": "W", "no_barrier": "The guest hardly rests at its start, as its path rises by under 0.05 eV, on the band or in the single points.", "substitution_energy_eV": {"r²SCAN": 0.88, "PBEsol": 0.95, "RPBE": 0.79}, "binding_to_the_vacancy_eV": {"r²SCAN": 0.34, "PBEsol": 0.41, "RPBE": 0.31}, "barrier_of_the_host's_own_atom_eV": {"r²SCAN": 2.16, "PBEsol": 1.92, "RPBE": 2.09}, "vacancy's_formation_energy_with_no_guest_eV": {"r²SCAN": 1.07, "PBEsol": 1.34, "RPBE": 0.92}, "in_r²SCAN": {"with_no_vacancy": {"distance_from_the_site_Å": 0.1, "neighbours": {"N": {"count": 1, "shortest_Å": 1.84, "mean_Å": 1.84}, "Si": {"count": 3, "shortest_Å": 2.53, "mean_Å": 2.56}, "W": {"count": 7, "shortest_Å": 2.72, "mean_Å": 2.97}}, "charge_e": 0.84, "volume_Å³": 2.8, "moment_μB": 0.0}, "at_the_start": {"neighbours": {"N": {"count": 1, "shortest_Å": 1.9, "mean_Å": 1.9}, "Si": {"count": 3, "shortest_Å": 2.55, "mean_Å": 2.62}, "W": {"count": 7, "shortest_Å": 2.84, "mean_Å": 3.04}}, "charge_e": 0.85, "volume_Å³": 3.1, "moment_μB": 0.0}}}, {"hop": 3, "cell": 2, "between_sites_of": "W", "no_binding": "Beside the vacancy the guest led to an arrangement that is lower for the host's own atom too, and that gain would count as binding.", "doubts": ["Some of these results are doubtful; see the notes after them."], "barrier_eV": {"r²SCAN": 0.56, "PBEsol": 0.45, "RPBE": 0.35}, "end_over_start_eV": {"r²SCAN": 0.56, "PBEsol": 0.45, "RPBE": 0.35}, "substitution_energy_eV": {"r²SCAN": -0.7, "PBEsol": -0.36, "RPBE": -0.74}, "barrier_of_the_host's_own_atom_eV": {"r²SCAN": 0.49, "PBEsol": 0.6, "RPBE": 0.44}, "log10_of_the_hop's_rate_per_s": {"100 °C": {"r²SCAN": 5.4, "PBEsol": 6.8, "RPBE": 8.1, "spread": 2.7}, "400 °C": {"r²SCAN": 9.0, "PBEsol": 9.8, "RPBE": 10.5, "spread": 1.5}}, "in_r²SCAN": {"with_no_vacancy": {"distance_from_the_site_Å": 0.3, "neighbours": {"N": {"count": 4, "shortest_Å": 1.97, "mean_Å": 2.04}, "W": {"count": 8, "shortest_Å": 2.72, "mean_Å": 3.04}}, "charge_e": 0.88, "volume_Å³": 2.9, "moment_μB": 0.0}, "at_the_start": {"neighbours": {"N": {"count": 4, "shortest_Å": 1.99, "mean_Å": 2.09}, "W": {"count": 5, "shortest_Å": 2.8, "mean_Å": 2.97}}, "charge_e": 0.89, "volume_Å³": 3.1, "moment_μB": 0.0, "atoms_near": "N -1.31 1.39 0.54; N 1.57 -1.17 0.36; N -0.04 0.36 -2.16; N -1.18 -1.86 -0.07; W -1.25 -1.28 -2.15; W 0.65 -2.72 0.29; N 0.60 -2.36 -1.76; W -1.63 0.87 2.39; W 1.43 1.73 -2.05; W -0.15 3.07 0.93; N 2.96 0.61 -1.42; W -1.67 -2.17 1.95; Si 2.04 2.06 1.86; W -1.57 1.62 -2.73; W 3.47 -0.82 0.03"}, "at_the_top": {"neighbours": {"N": {"count": 2, "shortest_Å": 1.9, "mean_Å": 2.01}, "Si": {"count": 1, "shortest_Å": 2.69, "mean_Å": 2.69}, "W": {"count": 5, "shortest_Å": 2.82, "mean_Å": 2.93}}, "charge_e": 0.87, "volume_Å³": 3.3, "moment_μB": 0.0, "atoms_near": "N 0.10 -0.87 -1.68; N 1.79 -1.14 0.03; Si -0.50 2.44 1.01; W 2.05 -0.50 -1.87; W 1.48 -1.26 2.05; W -1.31 -0.67 2.42; Si 1.08 1.25 2.36; W -0.77 -2.42 -1.64; W -2.83 1.28 0.54; N -2.69 1.79 -1.36"}, "moving_most_across_the_top": "Si, 6.0 Å from the guest", "at_the_end": {"neighbours": {"N": {"count": 2, "shortest_Å": 1.9, "mean_Å": 2.01}, "Si": {"count": 1, "shortest_Å": 2.69, "mean_Å": 2.69}, "W": {"count": 5, "shortest_Å": 2.82, "mean_Å": 2.93}}, "charge_e": 0.87, "volume_Å³": 3.3, "moment_μB": 0.0}, "jump_Å": 2.39, "neighbours_left_behind": 6, "other_atoms_that_moved_over_1_Å": ["Si 1.5"], "band": [[0.0, 0.0], [0.5, 0.14], [1.1, 0.24], [1.8, 0.3], [2.2, 0.27], [2.3, 0.41], [2.4, 0.35], [2.4, 0.37], [2.4, 0.42], [2.4, 0.57], [2.4, 0.6]], "band's_warnings": ["barrier_unreliable"], "moved_with_spin": false, "rise_in_the_cell's_pressure_from_start_to_top_GPa": 0.26, "estimated_change_at_a_relaxed_volume_eV": {"barrier": 0.0}}, "notes_on_the_results": {"doubts": ["The motion across the top is chiefly that of other atoms, so the barrier of the hopping atom's own step may differ.", "The end lies under 0.05 eV below the top, on the band or in the single points, so the guest may fall straight back.", "At the start, a host atom lies over 1 Å from its place in the hop of the host's own atom."]}}, {"hop": 4, "cell": 3, "between_sites_of": "W", "barrier_eV": {"r²SCAN": 0.56, "PBEsol": 0.62, "RPBE": 0.51}, "end_over_start_eV": {"r²SCAN": 0.07, "PBEsol": 0.12, "RPBE": 0.07}, "substitution_energy_eV": {"r²SCAN": -0.34, "PBEsol": -0.06, "RPBE": -0.29}, "binding_to_the_vacancy_eV": {"r²SCAN": -0.03, "PBEsol": -0.03, "RPBE": -0.01}, "activation_over_the_host's_own_atom_eV": {"r²SCAN": -0.99, "PBEsol": -1.17, "RPBE": -0.91}, "barrier_of_the_host's_own_atom_eV": {"r²SCAN": 1.58, "PBEsol": 1.82, "RPBE": 1.44}, "vacancy's_formation_energy_with_no_guest_eV": {"PBEsol": 1.72, "RPBE": 1.43}, "log10_of_the_hop's_rate_per_s": {"100 °C": {"r²SCAN": 5.4, "PBEsol": 4.5, "RPBE": 6.0, "spread": 1.5}, "400 °C": {"r²SCAN": 9.0, "PBEsol": 8.5, "RPBE": 9.3, "spread": 0.8}}, "in_r²SCAN": {"with_no_vacancy": {"distance_from_the_site_Å": 0.4, "neighbours": {"N": {"count": 2, "shortest_Å": 1.97, "mean_Å": 2.06}, "Si": {"count": 3, "shortest_Å": 2.5, "mean_Å": 2.68}, "W": {"count": 7, "shortest_Å": 2.78, "mean_Å": 2.95}}, "charge_e": 0.86, "volume_Å³": 2.9, "moment_μB": 0.0}, "at_the_start": {"neighbours": {"N": {"count": 2, "shortest_Å": 1.97, "mean_Å": 2.05}, "Si": {"count": 2, "shortest_Å": 2.61, "mean_Å": 2.67}, "W": {"count": 6, "shortest_Å": 2.8, "mean_Å": 2.93}}, "charge_e": 0.86, "volume_Å³": 3.1, "moment_μB": 0.0}, "at_the_top": {"neighbours": {"Si": {"count": 2, "shortest_Å": 2.38, "mean_Å": 2.56}, "W": {"count": 6, "shortest_Å": 2.66, "mean_Å": 2.94}}, "charge_e": 0.84, "volume_Å³": 3.5, "moment_μB": 0.0, "atoms_near": "Si -2.02 -0.87 0.89; W 2.14 -1.57 -0.16; W 2.19 1.49 0.56; Si 0.78 1.11 -2.38; W -0.07 2.87 0.22; W -2.66 1.36 -0.14; W 0.01 -2.63 1.65; N -1.44 2.51 -1.25; N 0.54 -1.08 2.96; W 2.31 -0.62 2.25; N 0.84 -3.17 -0.43; Si -3.06 -0.71 -1.47"}, "moving_most_across_the_top": "the guest", "at_the_end": {"neighbours": {"N": {"count": 1, "shortest_Å": 2.07, "mean_Å": 2.07}, "Si": {"count": 1, "shortest_Å": 2.39, "mean_Å": 2.39}, "W": {"count": 9, "shortest_Å": 2.74, "mean_Å": 2.97}}, "charge_e": 0.84, "volume_Å³": 3.1, "moment_μB": 0.0}, "jump_Å": 3.4, "neighbours_left_behind": 7, "other_atoms_that_moved_over_1_Å": [], "band": [[0.0, 0.0], [0.1, 0.01], [0.4, 0.1], [0.9, 0.29], [1.5, 0.46], [1.7, 0.48], [2.1, 0.5], [2.4, 0.45], [2.7, 0.33], [3.0, 0.09], [3.4, -0.02]], "moved_with_spin": false, "rise_in_the_cell's_pressure_from_start_to_top_GPa": 0.63, "estimated_change_at_a_relaxed_volume_eV": {"barrier": 0.0}}}], "run_times": ["r²SCAN relaxations and elastic bands in our DFT code, for a hop into a vacancy, 4 runs (109 atoms): 31 to 70 s each on one H200.", "searches for lower electronic states, and single points in r²SCAN, PBEsol and RPBE, in our DFT code, 4 runs (109 atoms): 2,200 to 2,543 s each on 16 vCPUs (AMD EPYC).", "a search for paths on the learned potential PET-MAD-S 1.6, 4 runs (109 atoms): 70 to 811 s each on 4 vCPUs (AMD EPYC).", "r²SCAN relaxations and elastic bands in our DFT code, for a hop into a vacancy, 4 runs (109 atoms): 27 to 121 s each on one H100.", "searches for lower electronic states, and single points in r²SCAN, PBEsol and RPBE, in our DFT code, 8 runs (109 to 110 atoms): 31 to 97 s each on one H100.", "r²SCAN relaxations in our DFT code, of a guest on the host's site, 4 runs (110 atoms): 190 to 237 s each on 8 vCPUs (AMD EPYC 9755).", "r²SCAN relaxation of an element's crystal in our DFT code, 2 runs (1 atoms): 8 to 9 s each on 8 vCPUs (AMD EPYC).", "PBEsol relaxation of an element's crystal in our DFT code, 2 runs (1 atoms): 7 s each on 8 vCPUs (AMD EPYC).", "RPBE relaxation of an element's crystal in our DFT code, 2 runs (1 atoms): 6 to 8 s each on 8 vCPUs (AMD EPYC).", "searches for lower electronic states, and single points in r²SCAN, PBEsol and RPBE, in our DFT code, 3 runs (110 atoms): 29 to 40 s each on one H200."]}